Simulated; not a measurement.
{"formula": "CaZn2Sb2", "space_group": "P-3m1", "property": "point defect", "of": {"defect": "C on Sb's site"}, "method": {"name": "HSE06 supercell at one k-point, with the atoms held where r²SCAN+rVV10 left them after a search in PBEsol, and corrected for its size", "program": "VASP 6.6.1, with our DFT code for the band gap and the permittivities, and pydefect 0.10.1 for the correction"}, "notes": ["Charges from +1 to −1 were calculated, in a supercell of 50 atoms whose images lie 10.7 Å apart. There, at one mean-value k-point, away from Γ, VASP relaxed eight defect structures with PBEsol, and then, with r²SCAN+rVV10, the best at each charge that the defect held. A relaxation stops, often at its first step in the second functional, once it is predicted to gain under 4 meV more in the first or 8 meV in the second, and that gain is counted. One that runs out of steps may have up to 50 meV left. The size correction (after Kumagai and Oba) uses a static permittivity of 19 to 22 by axis, from our DFT code's perturbation theory with r²SCAN. That functional gives this crystal a direct gap of only 0.16 eV, so the permittivity is a rough one, from a coarse k-mesh that avoids the points of high symmetry.", "Only the nearest neighbours are listed, so longer bonds may be left out.", "A shallow level's depth isn't the hybrid's own, since the model takes its mass and permittivity from the study in r²SCAN.", "The remaining notes are on the crystal's structure and ground state.", "With spin–orbit coupling a gap in r²SCAN+rVV10 is usually too narrow, so it needn't be nearer the real one than the gap without."], "caution": "Some of these results are doubtful; see the notes after them.", "values": {"host_band_gap_eV": 0.5, "stable_charges": [0, -1], "transition_levels": [{"charges": "0/-1", "above_valence_band_eV": 0.0, "below_conduction_band_eV": 0.5, "kind": "shallow acceptor"}]}, "structure": {"cell": {"a": 4.42, "c": 7.413}, "sites": [["Ca", "1a", 0, 0, 0], ["Zn", "2d", "1/3", "2/3", 0.3684], ["Sb", "2d", "1/3", "2/3", 0.7422]], "relaxed_in": "r²SCAN+rVV10", "starting_structure": "a measured one from the Crystallography Open Database"}, "ground_state": {"method": "r²SCAN+rVV10", "program": "our DFT code", "energy_above_hull_meV_per_atom": 0, "magnetic_order": "none"}, "notes_on_the_results": {"notes": ["VASP then ran HSE06 on two of the defect's structures and on the perfect cell, with the atoms held. Those are the states that were stable in r²SCAN or might become so, and the hybrid hasn't tested any other charge. The valence-band top is the perfect cell's highest level, moved by r²SCAN's step from its k-point to the true top, and the gap of 0.5 eV is HSE06's by our DFT code. Spin–orbit coupling is left out, and may narrow that gap by up to a few tenths of an eV.", "As the Fermi level rises through the gap, the defect's charge goes from 0 to −1. (0/−1) is shallow: no deeper state of its hole was found, and a hydrogen-like model with a calculated band mass of 0.27 free-electron masses binds it by under 0.01 eV. No positive state was found to be stable in the gap.", "Counting from the valence-band top, the study from r²SCAN+rVV10's energies, in the same gap, has (0/−1) shallow, under 0.01 eV from the valence-band top by a hydrogen-like model.", "At a charge of −1, it has 4 Zn at 2.09 to 2.35 Å and 3 Ca at 2.87 Å, where Sb had 4 Zn at 2.68 to 2.77 Å and 3 Ca at 3.19 Å.", "In HSE06 some of the charge is in a band at a charge of 0, so that state is left out.", "These further numbers aren't settled. A state at a charge of 0 isn't counted, since some of the charge is in a band. If it is counted, then by HSE06's own states, at 0 and −1, (0/−1) lies 0.16 eV inside the valence band. The energy of so spread a hole depends on the cell. At its one k-point, the perfect crystal's highest filled level lies 0.37 eV below the valence-band top, and the hole gains up to 0.10 eV by exchange with itself.", "The remaining notes are on the crystal's structure and ground state.", "In r²SCAN+rVV10, a gap as narrow as this crystal's is often half the real one, or less."], "on_the_method": {"known_error": "Only two deep acceptors' levels were checked, which were 0.06 and 0.13 eV deeper than measured."}}, "run_times": {"this_property": ["Our DFT code, r²SCAN single point, 2 runs (5 atoms): 6 s (75 k-points) and 7 s (375 k-points) on 4 vCPUs (AMD EPYC).", "Our DFT code, r²SCAN single point with band energies, 3 runs (5 atoms, 240 k-points): from 7 s (bands at 3 k-points) to 18 s (bands at 139 k-points) on 4 vCPUs, summing to 33 s.", "Our DFT code, HSE06 single point (5 atoms, 144 k-points): 20 s on 16 vCPUs (AMD EPYC).", "Our DFT code, HSE06 single point with band energies (5 atoms, 144 k-points, bands at 4 k-points): 43 s on 16 vCPUs (AMD EPYC).", "Our DFT code, r²SCAN single point with band energies (5 atoms, 196 k-points, bands at 4 k-points): 7 s on 4 vCPUs (AMD EPYC).", "Our DFT code, r²SCAN DFPT permittivity and Born charges with their ground state (5 atoms, 75 k-points): 2.3 min on 4 vCPUs (AMD EPYC).", "Our DFT code, r²SCAN DFPT Γ-point phonons with their ground state (5 atoms, 75 k-points): 4.5 min on 4 vCPUs (AMD EPYC).", "pydefect, finite-size charge corrections, 8 runs: 2 to 3 s each on 4 vCPUs (AMD EPYC), summing to 17 s.", "Its runs, timed or not, include those on the perfect crystal, and the semilocal search for the defect's structures."]}}